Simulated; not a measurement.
{"formula": "Cs2Np2(PO4)F7", "space_group": "P2_1/c", "property": "relaxed structure and formation energy", "method": {"name": "r²SCAN", "program": "dft", "known_error": "On compounds of Pa to Cm in our tests, with or without rVV10, it missed over 50 measured formation enthalpies by 0.07 to 0.08 eV per atom and 147 volumes by 2.2% on average."}, "notes": ["A learned potential took the relaxation's first steps, and DFT finished it. No distortion of lower symmetry was looked for, except any that an order of spins or orbitals brings, so the crystal may be unstable against one.", "The values with spin–orbit coupling rest on a further run, with no atom moved and the spins started along c. All the others leave it out. With Pa to Cm we haven't tested the coupling's effect on the formation energy against measurement, and it can differ much between functionals and between programs.", "The hull is built from a list of measured and predicted phases of these elements, in the same method. Most of those were relaxed by a learned potential and then loosely by DFT, which in a few left the potential's cell as it was.", "In our tests the cohesive energies of Th to Cm missed by up to 1 eV per atom.", "A label such as Cs1 counts that element's sites, in the structure's order.", "Our list of phases has no other structure of this formula, so none was compared.", "A partly filled 5f shell has several states in r²SCAN, and a calculation can end in one that is up to 0.1 eV per atom above the lowest, with another gap and another ranking of the magnetic orders.", "The moments on neptunium are the spins alone, without the orbital moment, which opposes the spin and is usually as large or larger. The real moments on neptunium, and their order, may be quite different, or they may vanish.", "Neptunium has no stable isotope, so this crystal is radioactive.", "With spin–orbit coupling a gap in r²SCAN is usually too narrow, so it needn't be nearer the real one than the gap without.", "r²SCAN can choose the wrong magnetic order, or give one to a crystal that really has none."], "caution": "Some of these results are doubtful; see the notes after them.", "structure": {"cell": {"a": 8.888, "b": 16.344, "c": 7.822, "beta": 112.12}, "sites": [["Cs", "4e", 0.0278, 0.1686, 0.4098], ["Cs", "4e", 0.3527, 0.0065, 0.7385], ["Np", "4e", 0.1466, 0.5798, 0.6713], ["Np", "4e", 0.4564, 0.74, 0.9906], ["P", "4e", 0.2732, 0.1268, 0.1217], ["O", "4e", 0.0951, 0.1464, 1.0021], ["O", "4e", 0.293, 0.0346, 0.1662], ["O", "4e", 0.3263, 0.1729, 0.3076], ["O", "4e", 0.3807, 0.1512, 0.0149], ["F", "4e", 0.0497, 0.5263, 0.3751], ["F", "4e", 0.0988, 0.5495, 0.9141], ["F", "4e", 0.1729, 0.7048, 0.8159], ["F", "4e", 0.2852, 0.649, 0.5213], ["F", "4e", 0.3472, 0.6945, 0.1994], ["F", "4e", 0.3945, 0.6003, 0.9112], ["F", "4e", 0.4293, 0.1951, 0.7009]], "relaxed_in": "r²SCAN", "before_relaxation": {"source": "a calculated one from the Materials Project", "space_group": "P2_1/c", "cell": {"a": 8.999, "b": 16.509, "c": 7.9, "beta": 112.5}, "sites": [["Cs", "4e", 0.0279, 0.1702, 0.4131], ["Cs", "4e", 0.3531, 0.0068, 0.7355], ["Np", "4e", 0.1486, 0.5797, 0.6699], ["Np", "4e", 0.4576, 0.7395, 0.9946], ["P", "4e", 0.2717, 0.1269, 0.1174], ["O", "4e", 0.0929, 0.1456, 0.9968], ["O", "4e", 0.2933, 0.0348, 0.1612], ["O", "4e", 0.3242, 0.1729, 0.3037], ["O", "4e", 0.3777, 0.1529, 0.0113], ["F", "4e", 0.0465, 0.5275, 0.3748], ["F", "4e", 0.0989, 0.5512, 0.911], ["F", "4e", 0.1758, 0.7044, 0.8136], ["F", "4e", 0.2826, 0.6481, 0.5215], ["F", "4e", 0.3488, 0.6935, 0.1992], ["F", "4e", 0.3948, 0.5987, 0.9112], ["F", "4e", 0.433, 0.1952, 0.701]]}}, "values": {"formation_energy_eV_per_atom": -3.444, "energy_above_hull_meV_per_atom": 0, "cohesive_energy_eV_per_atom": 5.38, "band_gap_eV": 1.15, "gap_is_direct": true, "least_direct_gap_eV": 1.15, "density_g_per_cm3": 6.11, "volume_Å3_per_atom": 16.45, "magnetic_order": "ferromagnetic", "kind_of_order_is_decided_in_this_method": false, "net_moment_μB_per_formula_unit": 6.0, "formation_energy_with_spin_orbit_eV_per_atom": -3.444, "band_gap_with_spin_orbit_eV": 1.04, "dimensions_of_bonding": 3, "is_polar": false, "nearest_neighbours_Å": {"P–O": 1.54, "Np–F": 2.15, "Cs–F": 2.84}, "neighbours": {"Cs1": "7 F at 2.85 to 3.49 Å and 3 O (1 at 3.05, 1 at 3.11 and 1 at 3.48 Å) [1 more F at 3.62 Å]", "Cs2": "7 F (1 at 2.84 and 6 at 3.19 to 3.57 Å) and 2 O at 3.03 and 3.15 Å [2 more O at 3.54 to 3.61 Å]", "Np1": "6 F at 2.15 to 2.39 Å and 2 O at 2.29 and 2.33 Å [NpF₆O₂ triangular dodecahedron]", "Np2": "7 F at 2.23 to 2.48 Å and 2 O at 2.26 and 2.30 Å", "P": "4 O (3 at 1.54 and 1 at 1.55 Å)", "O1": "1 P at 1.54 Å, 1 Np at 2.33 Å and 2 Cs at 3.11 and 3.48 Å", "O2, O3 and O4": "1 P at 1.54 to 1.55 Å, 1 Np at 2.26 to 2.30 Å and 1 Cs at 3.03 to 3.15 Å", "F1, F5, F6 and F7": "2 Np at 2.23 to 2.48 Å (113 to 114° apart) and 2 Cs at 3.11 to 3.46 Å", "F2": "1 Np at 2.15 Å and 2 Cs at 2.84 and 2.85 Å", "F3": "2 Np at 2.30 and 2.44 Å (112° apart) and 2 Cs at 2.86 and 3.32 Å", "F4": "2 Np at 2.29 and 2.44 Å (153° apart) and 2 Cs at 3.49 and 3.57 Å"}, "shortest_distances_of_other_pairs_Å": {"Cs–P": 3.74, "Np–Np": 3.92, "Cs–Cs": 3.95}, "lowest_mixture_of_other_formulas": [{"formula": "Cs2NpF6", "space_group": "P-3m1", "share_of_atoms": 0.562, "formation_energy_eV_per_atom": -3.622, "structure_is_from": "OQMD"}, {"formula": "Np(PO4)F", "space_group": "Pnma", "share_of_atoms": 0.438, "formation_energy_eV_per_atom": -3.161, "structure_is_from": "the Materials Project"}], "energy_above_that_mixture_meV_per_atom": -23}, "notes_on_the_results": {"notes": ["The lowest orders that were compared lie within 1 meV per magnetic atom of each other, so in this method the crystal would order only below about 10 K, if at all, unless other pairs of spins couple more strongly.", "Through its 2 O and 6 F, Np1 shares edges with 2 Np, and corners with 1 Np and 2 P. Through its 2 O and 7 F, Np2 shares edges with 3 Np, and corners with 1 Np and 2 P. Through its 4 O, P shares corners with 4 Np. That count leaves out Cs.", "The formation energy is relative to bcc Cs, α-Np, black P (measured enthalpies usually start from red P or else from white P, which lies higher), O₂ molecules and F₂ molecules.", "The relaxed crystal is itself among the listed phases, one from the Materials Project, and the Materials Project or the COD lists a sample in its space group.", "The magnetic order is undecided, since the lowest states are too close to rank with confidence.", "The gap depends on the order: in r²SCAN and on the same k-points, another state, with opposed spins and no net moment, has a gap that is 0.13 eV wider.", "The band gap is direct, at Γ. Both edges of the gap belong to the majority spin. The conduction bands are as low at the zone-boundary point k = (0.5, 0, 0), to within 0.01 eV. r²SCAN puts the filled 5f levels of neptunium too high and the empty ones too low, so the real gap may be much wider than r²SCAN's, as it was by 1.5 to 2 eV in our tests of three dioxides. Here k is in the reciprocal axes of the conventional cell.", "Its band edges weren't searched for again with spin–orbit coupling, so its gap with that may be too wide."]}, "run_times": {"relaxation_and_ground_state": ["The learned potential PET-OMat, first guess at the structure, which DFT may not use (64 atoms): 12 s on 4 vCPUs (AMD EPYC).", "r²SCAN single point, 54 runs: from 2.3 min to 84 min (both of those: 64 atoms, 12 k-points, spin-polarised, light settings) on 16 vCPUs, summing to 8.3 h.", "r²SCAN single point, 3 runs (spin-polarised): from 19 min to 72 min (both of those: 64 atoms, 40 k-points) on 32 vCPUs, summing to 2.5 h.", "r²SCAN relaxation (64 atoms, 18 k-points, spin-polarised, 10 steps): 23 min on 16 vCPUs (AMD EPYC).", "r²SCAN single point, with its SCF unconverged, 3 runs (spin-polarised): from 6.6 min (64 atoms, 12 k-points, light settings) to 41 min (64 atoms, 40 k-points) on 16 vCPUs (AMD EPYC), summing to 70 min.", "r²SCAN single point with band energies, 3 runs (64 atoms, spin-polarised): from 3.2 min (8 k-points, bands at 17 k-points) to 9.8 min (40 k-points, bands at 44 k-points) on 16 vCPUs (AMD EPYC), summing to 22 min.", "r²SCAN+SOC single point with band energies (64 atoms, 8 k-points, bands at 17 k-points): 51 min on 16 vCPUs (AMD EPYC).", "Together these used 257 vCPU-hours."]}}